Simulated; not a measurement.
{"formula": "C6H6N4O3Pb", "space_group": "P-1", "property": "point defect", "of": {"defect": "O vacancy", "site": ["O", "2i", 0.2069, 0.1053, 0.017]}, "method": {"name": "r²SCAN+rVV10 supercell at one k-point, searched from several starting structures in PBEsol, corrected for its size, and set against HSE06's band edges", "program": "VASP 6.6.1, with our DFT code for the band edges and the permittivity, and pydefect 0.10.1 for the correction", "known_error": "Seven anion vacancies' levels were 0.6 eV from measured ones on average; formation energies were 0.5 eV off for Schottky and Frenkel pairs, nearly all in halides, and a like calculation of neutral oxygen vacancies was 0.8 eV off."}, "notes": ["Charges from +2 to −2 were calculated, in a supercell of 120 atoms whose images lie 10.6 Å apart. There, at one mean-value k-point, away from Γ, VASP relaxed 15 defect structures with PBEsol, and then, with r²SCAN+rVV10, the best at each charge that the defect held. A relaxation stops, often at its first step in the second functional, once it is predicted to gain under 4 meV more in the first or 8 meV in the second, and that gain is counted. One that runs out of steps may have up to 50 meV left. The size correction (after Kumagai and Oba) uses a static permittivity of 6.1 to 11.1 by axis. Of three sites it is on the one that is lowest at a charge of 0, by 1.30 and 1.33 eV in PBEsol. Its other charges were started only there, and on another site its levels may differ.", "The remaining notes are on the crystal's structure and ground state.", "r²SCAN makes azides too stable beside N₂. So an azide can seem stable though the real one would release energy by giving off N₂.", "The gap in r²SCAN+rVV10 is typically 20 to 30% too narrow, by our tests."], "caution": "Some of these results are doubtful; see the notes after them.", "values": {"stable_charges": null, "transition_levels": null, "formation_energy_with_fermi_level_at_valence_band_top_eV": null, "formation_energy_with_fermi_level_in_mid_gap_eV": null}, "structure": {"cell": {"a": 6.864, "b": 7.92, "c": 8.559, "alpha": 87.19, "beta": 70.17, "gamma": 69.75}, "sites": [["Pb", "2i", 0.0627, 0.4114, 0.2236], ["C", "2i", 0.1636, 0.9075, 0.6363], ["C", "2i", 0.1626, 0.2216, 0.6051], ["C", "2i", 0.2291, 0.0339, 0.5339], ["C", "2i", 0.3257, 0.6893, 0.4183], ["C", "2i", 0.3478, 0.9822, 0.3655], ["C", "2i", 0.3972, 0.807, 0.3069], ["O", "2i", 0.0701, 0.2532, 0.7622], ["O", "2i", 0.1926, 0.343, 0.51], ["O", "2i", 0.2069, 0.1053, 0.017], ["N", "2i", 0.2088, 0.7389, 0.58], ["N", "2i", 0.21, 0.5351, 0.9174], ["N", "2i", 0.3157, 0.6284, 0.9093], ["N", "2i", 0.4226, 0.7165, 0.9025], ["H", "2i", 0.0662, 0.9442, 0.7672], ["H", "2i", 0.1612, 0.1453, 0.9207], ["H", "2i", 0.2842, 0.9754, -0.0049], ["H", "2i", 0.3615, 0.5504, 0.379], ["H", "2i", 0.4036, 0.0774, 0.283], ["H", "2i", 0.4917, 0.7609, 0.1775]], "relaxed_in": "r²SCAN+rVV10", "starting_structure": "a measured one from the Crystallography Open Database"}, "ground_state": {"method": "r²SCAN+rVV10", "program": "our DFT code", "energy_above_hull_meV_per_atom": 235, "magnetic_order": "none"}, "notes_on_the_results": {"notes": ["The band edges are HSE06's, by our DFT code, 3.6 eV apart. Aligned by the mean electrostatic potential, HSE06's valence-band top lies 0.43 eV below r²SCAN+rVV10's, and its conduction-band bottom 0.44 eV above r²SCAN+rVV10's, whose gap is 2.73 eV with the supercell's settings. These values leave out spin–orbit coupling, which hardly changes the ground state's gap. Unless it is said below, a deep level stays put while those edges move, so its depth changes by that edge's shift.", "The defect's levels aren't settled, since at a charge of +2 a run didn't finish or didn't settle.", "The study goes on without counting those runs of the defect, so none of the numbers below is settled. That leaves no calculated state at a charge of +2, though one there may be stable. It may lie far lower, so any formation energy below may be far too high, and any charge beyond those that were calculated is a guess. The states that are counted give no level in the gap.", "At a charge of 0, its 2 nearest H (at first 0.98 Å away) move about 0.4 Å inwards, and two H have formed a bond of 0.75 Å.", "Formation energy, not settled: 0.89 eV with the Fermi level in mid-gap (0.89 eV at the valence-band top and 0.89 eV at the conduction-band bottom), with a chemical potential, counted from the element at 0 K, of −2.56 eV for O, in equilibrium with elemental C, solid C₃H₆N₆, solid NH₄CH₂O₂N from the Materials Project and solid NH₃ from the Materials Project. By these energies the crystal can't form from H₂, N₂ and O₂ at 1000 K and 1 bar (−0.71 eV for H, −1.03 eV for N and −1.10 eV for O), so, of the growths that its competing phases allow, the one that needs the least of those gases is taken, whether or not it is the best. Under the conditions that favour it least, it costs 0.07 eV more. These energies put the crystal 235 meV per atom above its competing phases of other formulas, so it is taken as level with them, which narrows the chemical potentials' range or fixes them.", "At a charge of +2 at least one starting structure didn't settle, or rearranged the whole cell, and is left out."]}, "run_times": {"this_property": ["Our DFT code, r²SCAN single point, 2 runs (40 atoms): 8 s (36 k-points) and 19 s (120 k-points) on 16 vCPUs (AMD EPYC).", "Our DFT code, r²SCAN single point with band energies, 4 runs (40 atoms): from 12 s (36 k-points, bands at 30 k-points) to 23 s (60 k-points, bands at 4 k-points) on 16 vCPUs (AMD EPYC), summing to 77 s.", "Our DFT code, HSE06 single point with band energies (40 atoms, 36 k-points, bands at 3 k-points): 2.5 min on 32 vCPUs (Intel Xeon).", "Our DFT code, r²SCAN DFPT Γ-point phonons, permittivity and Born charges with their ground state (40 atoms, 48 k-points, further k-points of its own for the field's response): 4.3 min on 16 vCPUs (Intel Xeon).", "pydefect, finite-size charge corrections, 10 runs: 2 to 3 s each on 4 vCPUs (Intel Xeon), summing to 21 s.", "Its runs, timed or not, include those on the perfect crystal, and any on an element, but not those behind its hull of competing phases."]}}